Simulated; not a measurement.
{"formula": "HfZrO4", "space_group": "Cmmm", "property": "a dopant's or impurity's charge states, levels and formation energy", "of": {"defect": "interstitial Si"}, "series": ["Guests between the atoms in HfZrO4 (Cmmm)", "Si between the atoms in different crystals"], "results": {"r²SCAN": {"method": {"name": "r²SCAN supercell at one k-point, searched from several starting structures in PBEsol, with more supplied afterwards, corrected for its size, and set against HSE06's band edges, with the energies of the states that are stable or nearly so from a larger supercell of 144 atoms", "program": "VASP 6.6.1 for the supercells and the alignment of the band edges, and our DFT code for the host's permittivities, gap in HSE06 and competing phases, with our own scripts for the search, the relaxations and the size correction", "known_error": "As it's run here, against 10 measured levels of interstitials (all in Si or Ge), this method was 0.08 eV off on average, or 7% of the gap (18% at worst), where guessing mid-gap is 27% off. Any that it didn't find in the gap (2) count as at its edge. That passed our mark. The tests of the method as it's run here weren't blind: the calculation, and our rules for which values count, were refined after results on those cases had been seen, though nothing was fitted to them. Formation energies were checked only for 8 interstitial 3d metals in Si, and were 0.43 eV (16%) from measured ones on average, and mostly too low.", "formation_energies": "They are VASP's, all lowered by 0.24 eV, which is our DFT code's difference from it on single points at a charge of +4, each with its own elements. That is because VASP's PAW files here are lighter. At a charge of +2 the shifted energy still lies about 0.19 eV below our DFT code's."}, "values": {"host_band_gap_in_HSE06_eV": 5.3, "stable_charges": [4, 2, -2, -4], "further_charges_may_be_stable": true, "transition_levels": [{"charges": "+4/+2", "above_valence_band_eV": 3.97, "below_conduction_band_eV": 1.33}, {"charges": "+2/-2", "above_valence_band_eV": 4.54, "below_conduction_band_eV": 0.75}, {"charges": "-2/-4", "above_valence_band_eV": 4.54, "below_conduction_band_eV": 0.75}], "formation_energy_with_fermi_level_at_valence_band_top_eV": {"+4": -12.17, "+2": -4.23, "0": 5.46, "-1": 9.93, "-2": 13.95, "-3": 18.73, "-4": 23.04}, "formation_energy_with_fermi_level_in_mid_gap_eV": -1.57, "growth_for_these_energies": {"favours_the_defect": "most", "chemical_potentials_from_elements_at_0_K_eV": {"Si": -0.02}, "in_equilibrium_with": ["the phases into which the crystal would decompose, in its place", "solid ZrSi from the Materials Project", "solid ZrSiO₄ from the Materials Project", "solid ZrO₂ from the Materials Project"]}}, "bader_charges": {"method": "Bader's partition of r²SCAN's density in our DFT code, on VASP's structures and spins, in units of e. They are usually much smaller than formal charges.", "by_the_cell's_charge": {"+4": {"guest": 3.29, "nearest_neighbours": [{"element": "O", "count": 4, "mean_charge": -1.57, "in_the_perfect_crystal": -1.37}]}, "+2": {"guest": 2.15, "nearest_neighbours": [{"element": "O", "count": 3, "mean_charge": -1.54, "in_the_perfect_crystal": -1.36}]}, "−2": {"guest": -0.14, "nearest_neighbours": [{"element": "O", "count": 1, "mean_charge": -1.56, "in_the_perfect_crystal": -1.37}]}, "−4": {"guest": -1.37, "nearest_neighbours": [{"element": "Hf", "count": 2, "mean_charge": 2.45, "in_the_perfect_crystal": 2.75}, {"element": "Zr", "count": 4, "mean_charge": 2.49, "in_the_perfect_crystal": 2.72}, {"element": "O", "count": 6, "mean_charge": -1.36, "in_the_perfect_crystal": -1.37}]}}}, "second_code": {"method": "Our DFT code repeated the stable states in r²SCAN as single points on VASP's structures and spins, with its own PAW files and its own energies of the elements. It then searched each for a lower electronic state, with the spin free and the atoms held. The structures, the band edges, any change in a larger supercell and any hydrogen-like estimate are taken from the first calculation, so those aren't checked.", "levels_above_valence_band": {"(+4/+2)": {"VASP_eV": 3.97, "dft_eV": 4.07, "difference_as_percent_of_the_gap": 1.8}, "(−2/−4)": {"VASP_eV": 4.54, "dft_eV": 4.54, "difference_as_percent_of_the_gap": 0.0}}, "formation_energy_from_the_elements_in_mid_gap": {"dft_eV": -1.59, "difference_as_percent": -17.5}, "search_by_charge": {"+4": "It found no state more than 0.05 eV lower.", "+2": "It found no state more than 0.05 eV lower.", "−2": "It found no state more than 0.05 eV lower.", "−4": "It found no state more than 0.05 eV lower."}}, "g0w0": {"method": "Our DFT code ran G₀W₀ from r²SCAN, without spin–orbit coupling, on the host's own cell, with a k-mesh of 5×3×3, and on the defect's closed shells, with the supercell's 72 sites and one k-point. A closed shell's quasiparticle gives the level with the atoms held, and our own code corrects that for the cell's size, taking its charge as a point. VASP's energy of the relaxation that follows is added where an electron leaves, and subtracted where one arrives. A level that takes several electrons at once is the mean of its steps. These levels weren't converged in the cell's size or checked against measurements, and a d or f level can depend strongly on the functional from which G₀W₀ starts.", "host's_gap_eV": 5.73, "levels": {"(−2/−4)": {"r²SCAN's_level_as_percent_of_HSE06's_gap": 86, "G₀W₀'s_level_above_its_valence_band_eV": 4.82, "as_percent_of_its_gap": 84, "steps": [{"from_charge": -2, "to_charge": -3, "G₀W₀'s_level_with_the_atoms_held_eV": 5.91, "r²SCAN's_relaxation_energy_eV": 0.76, "change_in_a_larger_supercell_eV": 0.04}, {"from_charge": -4, "to_charge": -3, "G₀W₀'s_level_with_the_atoms_held_eV": 3.11, "r²SCAN's_relaxation_energy_eV": 1.32, "change_in_a_larger_supercell_eV": 0.03}]}}}}, "HSE06": {"method": {"name": "HSE06 supercell at one k-point, with the atoms relaxed from where r²SCAN left them after a search in PBEsol, and from the structures that were supplied afterwards, and corrected for its size, with r²SCAN's changes of energy in a larger supercell of 144 atoms", "program": "Our DFT code, after the semilocal runs in VASP 6.6.1, with our own scripts for the search, the relaxations and the size correction", "known_error": "As it's run here, against 9 measured levels of interstitials (all in Si or Ge), this method was 0.13 eV off on average, or 12% of the gap (28% at worst), where guessing mid-gap is 26% off. Any that it didn't find in the gap (2) count as at its edge. That missed our pass mark, since it lacked over a fifth of the levels. It gave no value for 1 more. The tests of the method as it's run here weren't blind: the calculation, and our rules for which values count, were refined after results on those cases had been seen, though nothing was fitted to them."}, "values": {"host_band_gap_eV": 5.36, "stable_charges": null, "transition_levels": [{"charges": "+4/+2", "above_valence_band_eV": 4.12, "below_conduction_band_eV": 1.24}, {"charges": "+2/-2", "above_valence_band_eV": null, "below_conduction_band_eV": null}, {"charges": "-2/-4", "above_valence_band_eV": null, "below_conduction_band_eV": null}]}}, "DD-RSH-CAM": {"method": {"name": "DD-RSH-CAM supercell at one k-point, with the atoms relaxed from where r²SCAN left them after a search in PBEsol, and from the structures that were supplied afterwards, and corrected for its size, with r²SCAN's changes of energy in a larger supercell of 144 atoms", "program": "Our DFT code, after the semilocal runs in VASP 6.6.1, with our own scripts for the search, the relaxations and the size correction", "known_error": "As it's run here, against 9 measured levels of interstitials (all in Si or Ge), this method was 0.23 eV off on average, or 20% of the gap (54% at worst), and mostly too high, where guessing mid-gap is 26% off. Any that it didn't find in the gap (2) count as at its edge. That missed our pass mark, since it lacked over a fifth of the levels. It gave no value for 1 more. The tests of the method as it's run here weren't blind: the calculation, and our rules for which values count, were refined after results on those cases had been seen, though nothing was fitted to them."}, "values": {"host_band_gap_eV": 6.52, "stable_charges": [4, 2, -2, -4], "further_charges_may_be_stable": true, "transition_levels": [{"charges": "+4/+2", "above_valence_band_eV": 4.98, "below_conduction_band_eV": 1.54}, {"charges": "+2/-2", "above_valence_band_eV": 5.5, "below_conduction_band_eV": 1.02}, {"charges": "-2/-4", "above_valence_band_eV": 5.66, "below_conduction_band_eV": 0.86}]}}}, "formation_energy_from_the_elements_in_mid_gap": {"about": "The guest comes from its element at 0 K, and any atom that it replaces returns to its own, so no compound limits their chemical potentials. The Fermi level is in the middle of HSE06's gap, and each method has its own lowest charge there. The elements have r²SCAN's structures and magnetic orders in each method, but for weak moments and moves worth under 0.05 eV, and any change that r²SCAN found in a larger supercell is added in each. Unless it's noted otherwise, the r²SCAN and rev-vdW-DF2 values are VASP's, shifted by our DFT code's difference from it on single points in r²SCAN. The HSE06 value comes from the same code and supercells as its levels, with no dispersion forces. The rev-vdW-DF2 value comes from single points in VASP on r²SCAN's structures and spins, at each charge within 0.5 eV of the lowest in r²SCAN. HSE06's and rev-vdW-DF2's formation energies haven't been checked against measurements. The shift of VASP's values is 0.24 eV downwards.", "r²SCAN": {"program": "VASP, shifted towards our DFT code", "charge": 4, "energy_eV": -1.59}, "HSE06": {"program": "our DFT code", "charge": 4, "energy_eV": -1.67, "by_charge_with_fermi_level_at_valence_band_top_eV": {"+4": -12.39, "+2": -4.15}}, "rev-vdW-DF2": {"program": "VASP, shifted towards our DFT code", "charge": 4, "energy_eV": -1.1}, "agreement": {"on_the_sign": "they agree", "spread_eV": 0.57, "spread_as_percent_of_the_mean_size": 39}}, "explaining_quantities": {"about": "These are for the first supercell, and the charges that came out stable, except those whose energy is only an estimate. Each functional relaxes from the last one's structure, and stops once it's predicted to gain under 8 meV more (16 in r²SCAN, after its first step), so distances may be a few hundredths of an Å off its own minimum, or still the last one's. One k-point can split bonds that should be equal, by as much as 6% for a soft centre in a narrow gap, and so a splitting of that size doesn't show a real distortion. A guest's move off its site may be false too. Orbitals are Kohn–Sham ones at the supercell's one k-point, which misses the band edges, and count from that functional's own valence-band top with no correction for the cell's charge, so they aren't transition levels. The nearest atoms needn't all be bonded.", "host_band_edges_on_r²SCAN's_structure_with_the_mean_potentials_aligned": {"r²SCAN": {"valence_band_top_eV": 0.0, "conduction_band_bottom_eV": 4.17}, "HSE06": {"valence_band_top_eV": -0.7, "conduction_band_bottom_eV": 4.59}}, "host_static_permittivity_in_r²SCAN_principal_values": [27.3, 30.3, 32.2], "r²SCAN": {"moments_and_shares": "within VASP's atomic spheres", "by_charge": {"+4": {"nearest_atoms_Å": {"O": [1.65, 1.65, 1.65, 1.65]}, "largest_move_of_a_host_atom_Å": 0.38, "the_cell's_moment_μB": 0, "highest_filled_orbital": {"eV": -0.26, "percent_on_the_guest": 0}, "lowest_empty_orbital": {"eV": 4.33, "percent_on_the_guest": 0}}, "+2": {"nearest_atoms_Å": {"O": [1.67, 1.7, 1.7], "Zr": [2.53]}, "largest_move_of_a_host_atom_Å": 1.84, "the_cell's_moment_μB": 0, "highest_filled_orbital": {"eV": 2.07, "percent_on_the_guest": 26}, "lowest_empty_orbital": {"eV": 4.38, "percent_on_the_guest": 0}}, "-2": {"nearest_atoms_Å": {"O": [1.8, 2.36], "Zr": [2.43], "Hf": [2.61]}, "largest_move_of_a_host_atom_Å": 0.98, "the_cell's_moment_μB": 0, "highest_filled_orbital": {"eV": 2.67, "percent_on_the_guest": 25}, "lowest_empty_orbital": {"eV": 4.28, "percent_on_the_guest": 0}}, "-4": {"nearest_atoms_Å": {"Hf": [2.52, 2.52], "O": [2.77, 2.77, 2.81, 2.82, 2.82, 2.82], "Zr": [2.8, 2.79, 2.8, 2.8]}, "largest_move_of_a_host_atom_Å": 1.02, "the_cell's_moment_μB": 0, "highest_filled_orbital": {"eV": 2.27, "percent_on_the_guest": 26}, "lowest_empty_orbital": {"eV": 3.64, "percent_on_the_guest": 0}}}}, "HSE06": {"moments_and_shares": "Hirshfeld's and Voronoi's, in our DFT code", "by_charge": {"+4": {"is_settled": false, "nearest_atoms_Å": {"O": [1.64, 1.64, 1.64, 1.64]}, "largest_move_of_a_host_atom_Å": 0.36, "the_cell's_moment_μB": 0, "highest_filled_orbital": {"eV": -0.26, "percent_on_the_guest": 0}, "lowest_empty_orbital": {"eV": 5.51, "percent_on_the_guest": 0}}, "+2": {"is_settled": false, "nearest_atoms_Å": {"O": [1.67, 1.7, 1.7], "Zr": [2.56]}, "largest_move_of_a_host_atom_Å": 1.86, "the_cell's_moment_μB": 0, "highest_filled_orbital": {"eV": 2.49, "percent_on_the_guest": 36}, "lowest_empty_orbital": {"eV": 5.54, "percent_on_the_guest": 0}}, "-2": {"is_settled": false, "nearest_atoms_Å": {"O": [1.79, 2.37], "Zr": [2.44], "Hf": [2.62]}, "largest_move_of_a_host_atom_Å": 0.97, "the_cell's_moment_μB": 0, "highest_filled_orbital": {"eV": 3.24, "percent_on_the_guest": 38}, "lowest_empty_orbital": {"eV": 5.47, "percent_on_the_guest": 4}}, "-4": {"is_settled": false, "nearest_atoms_Å": {"Hf": [2.53, 2.53], "O": [2.76, 2.76, 2.81, 2.81, 2.82, 2.82], "Zr": [2.8, 2.8, 2.8, 2.8]}, "largest_move_of_a_host_atom_Å": 1.0, "the_cell's_moment_μB": 0, "highest_filled_orbital": {"eV": 2.85, "percent_on_the_guest": 39}, "lowest_empty_orbital": {"eV": 4.78, "percent_on_the_guest": 7}}}}, "DD-RSH-CAM": {"moments_and_shares": "Hirshfeld's and Voronoi's, in our DFT code", "by_charge": {"+4": {"nearest_atoms_Å": {"O": [1.63, 1.63, 1.63, 1.63]}, "largest_move_of_a_host_atom_Å": 0.36, "the_cell's_moment_μB": 0, "highest_filled_orbital": {"eV": -0.27, "percent_on_the_guest": 0}, "lowest_empty_orbital": {"eV": 6.68, "percent_on_the_guest": 0}}, "+2": {"nearest_atoms_Å": {"O": [1.66, 1.69, 1.69], "Zr": [2.56]}, "largest_move_of_a_host_atom_Å": 1.83, "the_cell's_moment_μB": 0, "highest_filled_orbital": {"eV": 2.75, "percent_on_the_guest": 38}, "lowest_empty_orbital": {"eV": 6.69, "percent_on_the_guest": 0}}, "-2": {"nearest_atoms_Å": {"O": [1.78, 2.37], "Zr": [2.44], "Hf": [2.63]}, "largest_move_of_a_host_atom_Å": 0.97, "the_cell's_moment_μB": 0, "highest_filled_orbital": {"eV": 3.69, "percent_on_the_guest": 40}, "lowest_empty_orbital": {"eV": 6.62, "percent_on_the_guest": 4}}, "-4": {"nearest_atoms_Å": {"Hf": [2.54, 2.54], "O": [2.77, 2.76, 2.81, 2.81, 2.81, 2.81], "Zr": [2.82, 2.82, 2.82, 2.82]}, "largest_move_of_a_host_atom_Å": 1.01, "the_cell's_moment_μB": 0, "highest_filled_orbital": {"eV": 3.36, "percent_on_the_guest": 40}, "lowest_empty_orbital": {"eV": 5.97, "percent_on_the_guest": 7}}}}}, "structure": {"host": {"relaxed_in": "r²SCAN", "relaxed_by": "our DFT code", "cell": {"a": 6.855, "b": 6.871, "c": 3.238}, "sites": [["Hf", "2a", 0, 0, 0], ["Zr", "2c", 0.5, 0, 0.5], ["O", "4g", 0.3043, 0, 0], ["O", "4j", 0, 0.1935, 0.5]], "starting_structure": "a calculated one from the Materials Project"}, "defect_in_r²SCAN": {"supercell_vectors_Å": [[6.855, -6.871, 0.0], [-6.855, -6.871, 0.0], [0.0, 0.0, -9.715]], "the_16_nearest_atoms_from_the_guest_by_charge_Å": {"+4": [["O", 1.45, 0.33, -0.7], ["O", -1.46, -0.33, -0.7], ["O", 0.31, -1.44, 0.75], ["O", -0.31, 1.44, 0.75], ["Hf", 1.89, 1.97, 0.95], ["Hf", -1.89, -1.96, 0.95], ["O", 0.43, -1.74, -2.29], ["O", -0.44, 1.74, -2.29], ["Zr", 2.01, -1.93, -0.87], ["Zr", -2.01, 1.92, -0.87], ["O", 1.73, 0.45, 2.39], ["O", -1.74, -0.45, 2.4], ["Hf", 1.66, 1.81, -2.43], ["Hf", -1.67, -1.81, -2.43], ["Zr", -1.81, 1.67, 2.51], ["Zr", 1.81, -1.67, 2.51]], "+2": [["O", 0.3, -1.64, 0.0], ["O", -0.82, 0.25, 1.47], ["O", -0.82, 0.25, -1.47], ["Zr", 1.87, 1.71, 0.0], ["O", 2.08, 0.66, -1.79], ["O", 2.08, 0.66, 1.78], ["O", 0.25, 2.84, 0.0], ["O", -2.97, -0.89, 0.0], ["Zr", 0.58, 0.53, 3.21], ["Zr", 0.58, 0.53, -3.21], ["O", -2.86, 1.77, 0.0], ["Hf", -2.9, 0.45, -1.64], ["Hf", -2.9, 0.45, 1.64], ["Hf", 0.52, -2.97, -1.67], ["Hf", 0.52, -2.97, 1.66], ["O", 0.55, -1.6, 3.22]], "-2": [["O", 1.73, -0.49, 0.01], ["O", -2.29, 0.59, 0.0], ["Zr", -1.61, -1.82, 0.0], ["Hf", -1.29, 1.61, 1.6], ["Hf", -1.28, 1.62, -1.59], ["Zr", 1.97, 1.8, 0.0], ["O", 0.0, -2.17, -1.7], ["O", 0.0, -2.16, 1.71], ["O", 0.79, 2.06, 1.79], ["O", 0.79, 2.07, -1.78], ["Hf", 2.01, -1.97, -1.67], ["Hf", 2.02, -1.97, 1.68], ["O", -1.33, 3.03, 0.01], ["O", -1.3, 0.32, -3.25], ["O", -1.3, 0.32, 3.26], ["O", -2.76, -1.77, 1.71]], "-4": [["Hf", 1.67, -1.89, 0.0], ["Hf", -1.67, 1.89, 0.0], ["O", -0.58, -2.71, 0.0], ["O", 0.58, 2.71, 0.0], ["Zr", 1.67, 1.61, 1.56], ["Zr", -1.68, -1.61, 1.55], ["Zr", 1.67, 1.61, -1.56], ["Zr", -1.67, -1.61, -1.56], ["O", 2.16, -0.48, 1.74], ["O", -2.16, 0.49, -1.74], ["O", 2.17, -0.48, -1.74], ["O", -2.17, 0.48, 1.74], ["O", -0.31, -1.63, 3.19], ["O", 3.12, 1.81, 0.0], ["O", -3.12, -1.81, 0.0], ["O", 0.31, 1.64, 3.2]]}}}, "notes": {"on all the methods": ["Charges from +4 to −4 were calculated, in a supercell of 72 atoms whose images lie 9.7 Å apart. There, at one mean-value k-point, away from Γ, VASP relaxed 174 defect structures with PBEsol, and then, with r²SCAN, the best at each charge that the defect held. A relaxation stops, often at its first step in the second functional, once it is predicted to gain under 4 meV more in the first or 8 meV in the second (16 after its first step), and that gain is counted. One that runs out of steps may have up to 50 meV left. The size correction (after Kumagai and Oba) uses a static permittivity of 27 to 32 by axis. Of the structures in PBEsol, 96 began from random places, at charges of +4, +2, +1, 0, −1, −2, −3 and −4, and four of these came to no usable end. Where PBEsol left other forms near the best there, the lowest few were relaxed in r²SCAN too. Last, 15 in PBEsol began from the best structure of a nearby charge. That stage, with its finds carried to nearby charges, lowered the first supercell's own state by 0.22 eV at +3, 0.77 eV at +2, 0.21 eV at +1, 0.10 eV at 0 and 0.48 eV at −4. Since the first supercell's size can decide between close structures, two more of them, at charges of −2 and −4, were relaxed in r²SCAN in a larger one too. No clearly lower state came of that. After all that, one more structure was supplied, since other runs of ours suggested a lower state or a further stable charge. At +2 there was one that we had reached by relaxations, at this charge or others, from a structure that our searches by DFT had found for another guest in this crystal. That one was relaxed in r²SCAN in the first supercell and, if it was sound there, in the larger one, which decides. That lowered r²SCAN's own state by 0.30 eV at +2. Each form that we had reached so was also tried in PBEsol at any nearby charge where it seemed promising, and only the best were supplied.", "But for what was supplied, only its likeliest places and some random ones were calculated, so a lower one may have been missed.", "A guest that takes a host atom's site, and leaves that atom between the others, can count as this defect too, but the search often misses such forms. The values aren't compared with those of the two as separate defects, which may cost less.", "Only the nearest neighbours are listed, so longer bonds may be left out.", "Every value leaves out spin–orbit coupling, which in r²SCAN hardly changes the host's gap.", "The host was relaxed with its symmetry kept. On a coarser k-mesh that both codes took, VASP's gap with the supercell's PAW files differs from our DFT code's in HSE06 by −0.014 eV (−0.3%), and in DD-RSH-CAM by −0.007 eV (−0.1%).", "DD-RSH-CAM's share of exact exchange comes from the electronic permittivity in r²SCAN, and wasn't made self-consistent. Fitted to the screening in the random-phase approximation on r²SCAN's bands, its inverse range is 1.44 Å⁻¹.", "The search can still miss a lower structure. In 91 settled defects of a random sample, twelve further random starting structures at each charge that they held lowered the least energy at some Fermi level by over 0.1 eV in 11, in r²SCAN's first supercell. The median of those falls was 0.4 eV (17% of the gap), and the largest 1.9 eV. Counting unstable charges too, 27 of 424 states fell by over 0.1 eV. This record's values include no such further random structures.", "At a charge of +3, +1, 0 and −4, the stage with random starts replaced the search's earlier state, for a gain of under 0.5 eV. That earlier state may not have gone on to any larger supercell or hybrid, where it could be the lower. ", "To scale any error here, 0.1 eV is 1.9% of this crystal's gap in HSE06. The tests and other runs of ours that the methods' notes cite mostly used earlier builds of the programs."], "on r²SCAN": ["Aligned by the mean electrostatic potential, HSE06's valence-band top lies 0.70 eV below r²SCAN's, and its conduction-band bottom 0.42 eV above r²SCAN's, whose gap is 4.17 eV with the supercell's settings. Unless it is said below, a deep level stays put while those edges move, so its depth changes by that edge's shift.", "With r²SCAN, VASP also relaxed the states that are stable or nearly so in a larger supercell, of 144 atoms whose images lie 13.7 Å apart, and corrected them likewise. That changed their energies by +0.10 eV at +4, +0.27 eV at +3, +0.11 eV at +3 with the electron trapped, +0.12 eV at +3 with the electron trapped in another way, +0.15 eV at +2, +0.12 eV at +1, +0.01 eV at 0, +0.06 eV at −1, +0.10 eV at −2, +0.14 eV at −3 and +0.17 eV at −4. The results include those changes, while the structures and the relaxation that follows a capture are the first cell's. Any other charge takes the change of the nearest one that was repeated without a trapped carrier. Counting from the valence-band top, the first cell alone gave (+4/+2) at 3.94 eV; (+2/−4) unsettled at 4.54 eV.", "The level (+4/+2) takes more than one electron at once (negative U), and there the charge +3 lies 0.43 eV higher with its electron self-trapped (and its self-interaction taken out). The level (+2/−2) is where those two charges cross, but the charge +1 may be stable between them, since its electron might trap itself in so polar a crystal, and no distortion that would trap it was calculated. Whatever that state's energy, the charges +2 and 0 cross 4.85 eV above the valence-band top and 0.45 eV below the conduction-band bottom. The charge of −2 may not be stable at all, since the state at a charge of +1 may lie lower. The level (−2/−4) takes more than one electron at once (negative U), and there the charge −3 lies 0.24 eV higher.", "At a charge of +2, it has 3 O at 1.67 to 1.70 Å, and one Zr atom has moved 1.8 Å away from it. At a charge of +4, it has 4 O at 1.65 Å. At a charge of −2, it has 1 O at 1.80 Å, and one O atom has moved 1.0 Å away from it. At a charge of −4, it has 2 Hf at 2.52 Å, 6 O at 2.77 to 2.82 Å and 4 Zr at 2.80 Å, and 2 O atoms have moved 1.0 Å away from it.", "At a charge of 0 it or the atoms near it can rearrange, but the best such structure that was found misses being stable by 0.61 eV where it comes nearest: it has 3 O at 1.74 to 1.77 Å, and one O atom has moved 1.1 Å away from it.", "These energies put the crystal 53 meV per atom above its competing phases of other formulas, so it is taken as level with them, which narrows the chemical potentials' range or fixes them. From its element at 0 K, whatever else that would form, it costs 0.02 eV less.", "At a charge of −4 the defect can capture a hole from the valence-band top, which frees 4.31 eV. Its luminescence isn't settled, since in one parabola the forces would account for under half of the relaxation within the cell (as where a bond forms or breaks, or more rarely where one k-point sets the two states' unlike orientations apart in energy). The atoms then move, by 10.9 amu^½ Å in mass-weighted distance. Any error in HSE06's gap passes into these energies. So this capture's relaxation probably includes a step from one well to another, which one pair of parabolas doesn't describe, and no phonon energy, Huang–Rhys factor, barrier or width is given. This capture is at the level (−3/−4), 4.31 eV above the valence-band top and 0.99 eV below the conduction-band bottom. That isn't among the levels above, since the state at a charge of −3 misses being stable by 0.24 eV where it comes nearest. In that state, with one unpaired electron and 73% of the atoms' spin on four Zr, it has 2 O at 1.95 to 2.14 Å.", "The study stops at a charge of −4, though the defect may have room for more electrons. So a level may be missing, and the formation energy too high where the Fermi level is high.", "These further numbers aren't settled. By r²SCAN's own states, at +4, +3, +2, +1, 0, −1, −2, −3 and −4, without the trapped one, (+2/−2) lies 0.75 eV below the conduction-band bottom, and (+2/+1) lies 0.10 eV inside the conduction band.", "With the Fermi level at the valence-band top, the formation energy is −7.77 eV at a charge of +3. By these runs that charge is never stable.", "O₂ is taken as no richer than at 1000 K and 1 bar, and all else is at 0 K. With the Fermi level less than 3.04 eV above the valence-band top its energy is below zero, so it would form until it had pushed the Fermi level back. No growth is in equilibrium with so unstable a crystal. ", "The size correction reaches 1.8 eV in the first supercell, so the energy at a charge of +4 is less sure. HSE06 often makes so wide a gap too narrow, by a few tenths of an eV or, in the widest, by over 2 eV, so levels may lie further from one edge or both than is given, and one just inside the true gap may be missed. The edges' error also passes into the formation energies of charged states, and of those with a shallow or localised carrier.", "The chemical potentials rest on energies at 0 K in r²SCAN, by our DFT code, of the elements, the host and any competing phases, each relaxed within its symmetry and searched for lower magnetic states in small cells. Those phases were picked from lists of known and predicted crystals by earlier calculations and learned potentials' estimates, so one may have been missed. Unmeasured cells that seem to be only the host with a little of the guest weren't counted."], "on HSE06": ["Our DFT code then relaxed the perfect cell and twelve of the defect's structures in HSE06, on the same lattice. The perfect cell's atoms moved by up to 0.01 Å, which gained 0.09 eV, and the defect's structures were given the same moves beforehand. The valence-band top and the gap of 5.36 eV are HSE06's by our DFT code for the crystal's own cell, whose atoms were relaxed likewise, but on a k-mesh and with its symmetry kept. That widened the gap by 0.06 eV.", "At each structure's end our DFT code searched for a lower electronic state, with the net spin free. The atoms were held in that search, so it can miss a state that is lower only once they have moved. For the states that count it found none more than 0.03 eV lower.", "Last, this hybrid relaxed the defect straight from each supplied structure. At +2 that gave the state that counts, whose gain on relaxing is from there.", "With r²SCAN, VASP also relaxed the states that are stable or nearly so in a larger supercell, of 144 atoms whose images lie 13.7 Å apart, and corrected them likewise. That changed their energies by +0.10 eV at +4, +0.11 eV at +3, +0.15 eV at +2, +0.12 eV at +1, +0.01 eV at 0, +0.06 eV at −1, +0.10 eV at −2, +0.14 eV at −3 and +0.17 eV at −4. HSE06 wasn't run in that cell, and its energies at those charges are given the same changes. Any other charge takes the change of the nearest one that was repeated without a trapped carrier. Where its own electron is spread and not trapped, that state takes the change of the one without it.", "As the Fermi level rises through the gap, the defect's charge seems to go from +4 to +2, then −2, then −4. (+4/+2) lies 4.12 eV above the valence-band top and 1.24 eV below the conduction-band bottom. It takes more than one electron at once (negative U), and there the charge +3 lies 0.65 eV higher. (+2/−2) isn't settled: at a charge of +1, its electron might trap itself in so polar a crystal, and no distortion that would trap it was calculated. Whatever that state's energy, the charges +2 and 0 cross 4.95 eV above the valence-band top and 0.41 eV below the conduction-band bottom. The charge of −2 may not be stable at all, since the state at a charge of +1 may lie lower. (−2/−4) isn't settled, and came out 4.77 eV above the valence-band top and 0.59 eV below the conduction-band bottom. It takes more than one electron at once (negative U), and there the charge −3 lies 0.26 eV higher.", "Counting from the valence-band top, the study from r²SCAN's energies, in HSE06's gap of 5.30 eV on r²SCAN's structure, has (+4/+2) at 3.97 eV; (+2/−2) unsettled at 4.54 eV; (−2/−4) at 4.55 eV.", "At a charge of +2, it has 3 O at 1.67 to 1.70 Å, and one Zr atom has moved 1.9 Å away from it. At a charge of +4, it has 4 O at 1.64 Å. At a charge of −2, it has 1 O at 1.79 Å, and one O atom has moved 1.0 Å away from it. At a charge of −4, it has 2 Hf at 2.53 Å, 6 O at 2.76 to 2.82 Å and 4 Zr at 2.80 Å, and 2 O atoms have moved 1.0 Å away from it.", "At a charge of 0 it can rearrange, but the best such structure that was found misses being stable by 0.59 eV where it comes nearest: it has 3 O at 1.72 to 1.75 Å, and one O atom has moved 1.0 Å away from it.", "The defect's own relaxation in HSE06 gained 0.02 eV at +4, 0.01 eV at +3, 0.02 eV at +2, 0.02 eV at +1, 0.03 eV at 0, 0.01 eV at −1, 0.01 eV at −2, 0.01 eV at −3 and 0.02 eV at −4.", "The following capture's numbers are only for information, and aren't settled, since one of its two states isn't counted as stable. At a charge of −4 the defect can capture a hole from the valence-band top, which frees 4.51 eV. Its luminescence isn't settled, since in one parabola the forces would account for under half of the relaxation within the cell (as where a bond forms or breaks, or more rarely where one k-point sets the two states' unlike orientations apart in energy), so these numbers are only for information. The atoms then move, by 10.8 amu^½ Å in mass-weighted distance, and give 1.42 eV to phonons, so the emission peaks at 3.09 eV. Of that relaxation, 0.38 eV is the correction for the cell's size, mostly for the ions' polarisation beyond it. The motion and its forces are only those within the cell. Any error in HSE06's gap passes into these energies. So this capture's relaxation probably includes a step from one well to another, which one pair of parabolas doesn't describe, and no phonon energy, Huang–Rhys factor, barrier or width is given. This capture is at the level (−3/−4), 4.51 eV above the valence-band top and 0.85 eV below the conduction-band bottom. That isn't among the levels above, since the state at a charge of −3 misses being stable by 0.26 eV where it comes nearest. In that state, with one unpaired electron and 60% of the atoms' spin on four Zr, it has 2 O at 1.94 to 2.13 Å.", "The study stops at a charge of −4, though the defect may have room for more electrons. So a level may be missing where the Fermi level is high.", "These further numbers aren't settled. By HSE06's own states, at +4, +3, +2, +1, 0, −1, −2, −3 and −4, (+2/−2) lies 0.70 eV below the conduction-band bottom, and (+2/+1) lies 0.18 eV inside the conduction band.", "HSE06 often makes so wide a gap too narrow, by a few tenths of an eV or, in the widest, by over 2 eV, so levels may lie further from one edge or both than is given, and one just inside the true gap may be missed."], "on DD-RSH-CAM": ["Our DFT code then relaxed the perfect cell and twelve of the defect's structures in DD-RSH-CAM, on the same lattice. The perfect cell's atoms moved by up to 0.02 Å, which gained 0.13 eV, and the defect's structures were given the same moves beforehand. The valence-band top and the gap of 6.52 eV are DD-RSH-CAM's by our DFT code for the crystal's own cell, whose atoms were relaxed likewise, but on a k-mesh and with its symmetry kept. That widened the gap by 0.09 eV. DD-RSH-CAM's share of exact exchange falls from 100% at short range to 22% at long range, which is the inverse of the crystal's electronic permittivity, and is half way between at 0.3 Å. Where a band edge is made of d levels whose shell isn't full, DD-RSH-CAM's gap can be far too wide: by 1 to 3 eV in the monoxides from MnO to NiO (Liu et al., 2020, J. Phys.: Condens. Matter 32, 015502). In our tests it is 0.7 eV too wide in TiO₂, whose shell is empty, and in LiCoO₂, whose cobalt has no moment, it is 6.5 eV where HSE06 gives 4.2.", "At each structure's end our DFT code searched for a lower electronic state, with the net spin free. The atoms were held in that search, so it can miss a state that is lower only once they have moved. For the states that count it found none more than 0.03 eV lower.", "Last, this hybrid relaxed the defect straight from each supplied structure. At +2 that gave the state that counts, whose gain on relaxing is from there.", "With r²SCAN, VASP also relaxed the states that are stable or nearly so in a larger supercell, of 144 atoms whose images lie 13.7 Å apart, and corrected them likewise. That changed their energies by +0.10 eV at +4, +0.11 eV at +3, +0.15 eV at +2, +0.12 eV at +1, +0.01 eV at 0, +0.06 eV at −1, +0.10 eV at −2, +0.14 eV at −3 and +0.17 eV at −4. DD-RSH-CAM wasn't run in that cell, and its energies at those charges are given the same changes. Any other charge takes the change of the nearest one that was repeated without a trapped carrier. Where its own electron is spread and not trapped, that state takes the change of the one without it.", "As the Fermi level rises through the gap, the defect's charge goes from +4 to +2, then −2, then −4. (+4/+2) lies 4.98 eV above the valence-band top and 1.54 eV below the conduction-band bottom. It takes more than one electron at once (negative U), and there the charge +3 lies 0.60 eV higher. (+2/−2) lies 5.50 eV above the valence-band top and 1.02 eV below the conduction-band bottom. It takes more than one electron at once (negative U), and there the charge +1 lies 0.94 eV higher, 0 lies 0.63 eV higher and −1 lies 0.58 eV higher. (−2/−4) lies 5.66 eV above the valence-band top and 0.86 eV below the conduction-band bottom. It takes more than one electron at once (negative U), and there the charge −3 lies 0.26 eV higher.", "Counting from the valence-band top, the study from r²SCAN's energies, in HSE06's gap of 5.3 eV, has (+4/+2) at 3.97 eV; (+2/−2) unsettled at 4.54 eV; (−2/−4) at 4.55 eV. That puts (+4/+2) 1.33 eV and (−2/−4) 0.75 eV below HSE06's conduction-band bottom.", "At a charge of +2, it has 3 O at 1.66 to 1.69 Å, and one Zr atom has moved 1.8 Å away from it. At a charge of +4, it has 4 O at 1.63 Å. At a charge of −2, it has 1 O at 1.78 Å, and one O atom has moved 1.0 Å away from it. At a charge of −4, it has 2 Hf at 2.54 Å, 6 O at 2.76 to 2.81 Å and 4 Zr at 2.82 Å, and 2 O atoms have moved 1.0 Å away from it.", "The defect's own relaxation in DD-RSH-CAM gained 0.07 eV at +4, 0.07 eV at +3, 0.06 eV at +2, 0.09 eV at +1, 0.15 eV at 0, 0.05 eV at −1, 0.05 eV at −2, 0.05 eV at −3 and 0.07 eV at −4.", "The following capture's numbers are only for information, and aren't settled, since one of its two states isn't counted as stable. At a charge of −4 the defect can capture a hole from the valence-band top, which frees 5.39 eV. Its luminescence isn't settled, since in one parabola the forces would account for under half of the relaxation within the cell (as where a bond forms or breaks, or more rarely where one k-point sets the two states' unlike orientations apart in energy), so these numbers are only for information. The atoms then move, by 10.6 amu^½ Å in mass-weighted distance, and give 1.48 eV to phonons, so the emission peaks at 3.91 eV. Of that relaxation, 0.40 eV is the correction for the cell's size, mostly for the ions' polarisation beyond it. The motion and its forces are only those within the cell. Any error in DD-RSH-CAM's gap passes into these energies. So this capture's relaxation probably includes a step from one well to another, which one pair of parabolas doesn't describe, and no phonon energy, Huang–Rhys factor, barrier or width is given. This capture is at the level (−3/−4), 5.39 eV above the valence-band top and 1.13 eV below the conduction-band bottom. That isn't among the levels above, since the state at a charge of −3 misses being stable by 0.26 eV where it comes nearest. In that state, with one unpaired electron and 60% of the atoms' spin on four Zr, it has 2 O at 1.91 to 2.10 Å.", "The study stops at a charge of −4, though the defect may have room for more electrons. So a level may be missing where the Fermi level is high."]}, "run_times": ["HSE06 single point, with a search for lower states, in our DFT code, 2 runs (72 to 73 atoms): 493 to 1,093 s each on 8 vCPUs (AMD EPYC, Intel Xeon).", "HSE06 relaxation, with a search for lower states, in our DFT code, 13 runs (72 to 73 atoms): 308 to 4,635 s each on 8 vCPUs (AMD EPYC, Intel Xeon).", "HSE06 band edges of the host in our DFT code (6 atoms): 9 s on 16 vCPUs (AMD EPYC).", "HSE06 relaxation of the host's own cell in our DFT code (6 atoms): 38 s on 8 vCPUs (Intel Xeon).", "HSE06 band edges of the host in our DFT code (6 atoms): 15 s on 8 vCPUs (AMD EPYC).", "DD-RSH-CAM single point, with a search for lower states, in our DFT code, 2 runs (72 to 73 atoms): 762 to 2,555 s each on 8 vCPUs (AMD EPYC, Intel Xeon).", "DD-RSH-CAM relaxation, with a search for lower states, in our DFT code, 13 runs (72 to 73 atoms): 475 to 8,215 s each on 8 vCPUs (AMD EPYC, Intel Xeon).", "DD-RSH-CAM band edges of the host in our DFT code (6 atoms): 15 s on 16 vCPUs (AMD EPYC).", "DD-RSH-CAM relaxation of the host's own cell in our DFT code (6 atoms): 37 s on 8 vCPUs (AMD EPYC).", "DD-RSH-CAM band edges of the host in our DFT code (6 atoms): 45 s on 8 vCPUs (Intel Xeon).", "HSE06 relaxation, with a search for lower states, in our DFT code (73 atoms): 25 s on one H100.", "DD-RSH-CAM relaxation, with a search for lower states, in our DFT code (73 atoms): 37 s on one H100.", "HSE06 single point of a reference in our DFT code (2 atoms): 11 s on 8 vCPUs (AMD EPYC).", "r²SCAN single point, with a search for lower states, in our DFT code, 5 runs (72 to 73 atoms): 51 to 154 s each on 8 vCPUs (AMD EPYC, AMD EPYC 9755, Intel Xeon).", "r²SCAN single point of a reference in our DFT code (2 atoms): 3 s on 8 vCPUs (AMD EPYC).", "G₀W₀ of the host in our DFT code (6 atoms): 7 s on 16 vCPUs (AMD EPYC).", "G₀W₀ of a doped supercell in our DFT code, 2 runs (73 atoms): 123 to 169 s each on 16 vCPUs (Intel Xeon)."]}